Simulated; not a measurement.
{"formula": "BaAgAuBi2", "space_group": "P2_1/m", "property": "surface energy and work function", "of": {"face": "(0 0 1)", "terminations": ["half a plane of Ag, with Ba at 1.43 Å beneath it as cut", "half a plane of Ag, with 2 Bi at 1.57 Å beneath it as cut"]}, "method": {"name": "r²SCAN+rVV10 on a slab", "program": "dft", "known_error": "In our r²SCAN tests, work functions were 0.2 eV too low on average and up to 0.7 (37 faces of 16 crystals), and five elements' mean surface energies within 21% of measurement; compounds' are untested."}, "notes": ["The surface stress is rough: in our test on one face of a metal, it went from 0.8 to 1.9 N/m with the mesh and the thickness.", "The cut leaves half of one plane on each side, and a face that ends in a whole plane can have very different values.", "The slab's two sides differ, so its energy and stress are their means, and any pair of numbers is in the order of the terminations.", "The slab is bare and stoichiometric. A learned potential (PET-OMat) chose its cut and starting positions, from which r²SCAN+rVV10 relaxed it, with its middle held. A reconstruction may have been missed, and no other thickness was tried.", "The values leave out spin–orbit coupling."], "values": {"mean_surface_energy_J_per_m2": 0.85, "work_function_eV": [3.08, 4.43], "mean_tensile_surface_stress_averaged_over_directions_N_per_m": 0.6, "outer_atoms_move_out_from_slab_middle_A": [{"Ag": -0.03}, {"Ag": -0.57}]}, "structure": {"cell": {"a": 5.081, "b": 4.876, "c": 11.518, "beta": 91.23}, "sites": [["Ba", "2e", 0.2286, 0.25, 0.2391], ["Ag", "2e", 0.2506, 0.25, 0.6365], ["Au", "2e", 0.8275, 0.25, 0.0016], ["Bi", "2e", 0.3186, 0.25, 0.8788], ["Bi", "2e", 0.7475, 0.25, 0.5031]], "relaxed_in": "r²SCAN+rVV10", "starting_structure": "a calculated one, made by putting other elements into a structure from the Materials Project or the Crystallography Open Database and relaxing it with the learned potential PET-OMat", "slab": {"atoms": 20, "thickness_A": 11.5, "surface_cell": {"a": 5.08, "b": 9.75, "gamma": 90.0}}}, "ground_state": {"method": "r²SCAN+rVV10", "program": "dft", "energy_above_hull_meV_per_atom": 52, "magnetic_order": "none"}, "notes_on_the_results": {"notes": ["The cut breaks 16.1 Ba–Bi (3.84 to 3.98 Å), 10.1 Ag–Bi (2.81 to 2.98 Å) and 8.1 Ba–Ag (3.75 to 3.85 Å) bonds per nm², for the two new faces together.", "Another cut of this face gives 0.74 J/m², as the mean of its two sides."]}, "run_times": {"this_property": ["The learned potential PET-OMat, first guess at the structure, which DFT may not use (10 atoms): 9 s on 4 vCPUs (AMD EPYC).", "The learned potential PET-OMat, screening and relaxations of candidate slabs, 4 runs (at most 112 atoms): from 29 s (1 face) to 3.7 min (15 faces) on 16 vCPUs, summing to 5.7 min.", "r²SCAN+rVV10 relaxation in a fixed cell, 5 runs (cell with vacuum): from 33 s (10 atoms, 64 k-points, 5 steps) to 2.2 min (30 atoms, 32 k-points, 5 steps) on 16 vCPUs, summing to 5.6 min.", "r²SCAN+rVV10 single point, 9 runs: from 38 s (10 atoms, 132 k-points, cell with vacuum) to 88 s (20 atoms, 396 k-points) on 16 vCPUs, summing to 9.3 min.", "Together these used 5.5 vCPU-hours.", "These runs were for 5 cuts of its faces together."]}}